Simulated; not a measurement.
{"formula": "ErFeO3", "space_group": "Pnma", "property": "formation and cohesive energy", "units": {"formation energy": "eV per atom"}, "notes": ["The measured volume is a single paper's, mostly at room temperature, and other papers' can differ from it by 1 or 2%.", "These energies are for 0 K, without zero-point motion, and without spin–orbit coupling unless their method names it.", "The starting structure is a measured one from the Crystallography Open Database, with 20 atoms in the primitive cell.", "Our PAW files hold the 4f electrons of Er in the core, as those of a trivalent ion, so its 4f moments and levels are left out unless a method treats that shell by name.", "The ground states with a U are in r²SCAN+U (U = 2.5 eV on Fe) and PBE+U (U = 3.5 eV on Fe).", "Each ground state has the lowest of a few collinear magnetic orders, which needn't be the real crystal's.", "A method without structure_from relaxed the crystal itself. Its time sums all of its runs on this crystal, with any search of magnetic orders. A method with structure_from starts from that ground state, whose runs its time leaves out, and so does one with relaxed_again_from, which then relaxes the crystal by its own method. Runs on elements and free atoms, which many crystals share, are mostly left out too. Machines differ, so like runs' times can differ severalfold. K-points are counted before symmetry."], "calculated": {"the local density approximation": [{"method": "LDA", "program": "dft", "notes": ["The ground state's runs didn't search the filling of the open d or f shell, so a state of lower energy, perhaps with a gap, may have been missed.", "Its PAW files were made for PBE, and in tests two programs' LDA formation energies typically differed by 0.01 eV per atom, and by 0.02 in oxides."], "values": {"formation energy": -2.787}, "volume_above_measured_percent": -13.9, "magnetic_order": "ferromagnetic", "vCPU_hours": 12, "longest_run": "LDA single point (80 atoms, 128 k-points, spin-polarised): 7.3 min on 16 vCPUs (AMD EPYC)"}], "GGAs": [{"method": "BLYP", "program": "dft", "notes": ["The ground state's runs didn't search the filling of the open d or f shell, so a state of lower energy, perhaps with a gap, may have been missed."], "values": {"formation energy": -2.534}, "volume_above_measured_percent": 3.7, "magnetic_order": "antiferromagnetic", "vCPU_hours": 17, "longest_run": "BLYP relaxation (40 atoms, 80 k-points, spin-polarised, 13 steps): 19 min on 16 vCPUs (Intel Xeon)"}, {"method": "PBE", "program": "dft", "values": {"formation energy": -2.437}, "volume_above_measured_percent": 0.7, "magnetic_order": "antiferromagnetic", "vCPU_hours": 5.4, "longest_run": "PBE relaxation (20 atoms, 180 k-points, spin-polarised, 16 steps): 2.8 min on 16 vCPUs (AMD EPYC)"}, {"method": "PBEsol", "program": "dft", "notes": ["Its formation energy is from hcp Er (space group P6_3/mmc), hcp Fe (space group P6_3/mmc, antiferromagnetic in PBEsol, unlike the real metal; PBEsol puts this form 37 meV per atom lower than bcc Fe) and O₂ molecules."], "values": {"formation energy": -2.517}, "volume_above_measured_percent": -3.6, "magnetic_order": "antiferromagnetic", "vCPU_hours": 8.4, "longest_run": "PBEsol single point (20 atoms, 96 k-points, spin-polarised, light settings): 13 min on 4 vCPUs (Intel Xeon)"}, {"method": "revPBE", "program": "dft", "values": {"formation energy": -2.292}, "volume_above_measured_percent": 3.0, "magnetic_order": "antiferromagnetic", "vCPU_hours": 4.8, "longest_run": "revPBE relaxation (20 atoms, 420 k-points, spin-polarised, 6 steps): 3.1 min on 16 vCPUs (Intel Xeon)"}, {"method": "RPBE", "program": "dft", "values": {"formation energy": -2.281}, "volume_above_measured_percent": 3.9, "magnetic_order": "antiferromagnetic", "vCPU_hours": 5.4, "longest_run": "RPBE relaxation (20 atoms, 420 k-points, spin-polarised, 6 steps): 2.5 min on 16 vCPUs (AMD EPYC)"}], "GGAs with dispersion forces": [{"method": "PBE+D3", "program": "dft", "values": {"formation energy": -2.508}, "volume_above_measured_percent": -1.1, "magnetic_order": "antiferromagnetic", "vCPU_hours": 9.5, "longest_run": "PBE+D3 relaxation (20 atoms, 200 k-points, spin-polarised, 12 steps): 9.9 min on 16 vCPUs (Intel Xeon)"}, {"method": "revPBE+D3", "program": "dft", "values": {"formation energy": -2.432}, "volume_above_measured_percent": -0.6, "magnetic_order": "antiferromagnetic", "vCPU_hours": 4.7, "longest_run": "revPBE+D3 relaxation (20 atoms, 200 k-points, spin-polarised, 9 steps): 3.8 min on 16 vCPUs (AMD EPYC)"}], "meta-GGAs": [{"method": "r²SCAN", "program": "dft", "values": {}, "volume_above_measured_percent": -1.6, "magnetic_order": "antiferromagnetic", "vCPU_hours": 2.5, "longest_run": "r²SCAN single point (40 atoms, 36 k-points, spin-polarised, light settings): 52 s on 16 vCPUs (Intel Xeon)"}, {"method": "r²SCAN+D3", "program": "dft", "values": {"formation energy": -2.89}, "volume_above_measured_percent": -2.3, "magnetic_order": "antiferromagnetic", "vCPU_hours": 2.7, "longest_run": "r²SCAN+D3 relaxation (20 atoms, 90 k-points, spin-polarised, 7 steps): 59 s on 16 vCPUs (AMD EPYC)"}, {"method": "r²SCAN+D4", "program": "dft", "values": {}, "volume_above_measured_percent": -2.2, "magnetic_order": "antiferromagnetic", "vCPU_hours": 2.8, "longest_run": "r²SCAN+D4 relaxation (20 atoms, 90 k-points, spin-polarised, 7 steps): 68 s on 16 vCPUs (AMD EPYC)"}, {"method": "r²SCAN+rVV10", "program": "dft", "values": {}, "volume_above_measured_percent": -2.5, "magnetic_order": "antiferromagnetic", "vCPU_hours": 2.5, "longest_run": "r²SCAN+rVV10 relaxation (20 atoms, 54 k-points, spin-polarised, 7 steps): 50 s on 16 vCPUs (AMD EPYC)"}], "functionals with a Hubbard U": [{"method": "PBE+U", "program": "dft", "is_fitted_to_such_measurements": true, "notes": ["The reference energies of O₂, F₂, Cl₂ and each metal with a U, and most values of U, were fitted to measured formation enthalpies, which may have included this crystal's."], "values": {"formation energy": -2.803}, "volume_above_measured_percent": 2.2, "magnetic_order": "antiferromagnetic", "vCPU_hours": 2.4, "longest_run": "PBE+U single point (20 atoms, 54 k-points, spin-polarised): 3.4 min on 4 vCPUs (Intel Xeon)"}, {"method": "r²SCAN+U", "program": "dft", "is_fitted_to_such_measurements": true, "notes": ["The reference energies of O₂, F₂, Cl₂ and each metal with a U, and most values of U, were fitted to measured formation enthalpies, which may have included this crystal's."], "values": {}, "volume_above_measured_percent": -0.8, "magnetic_order": "antiferromagnetic", "vCPU_hours": 4.7, "longest_run": "r²SCAN+U relaxation (20 atoms, 54 k-points, spin-polarised, 13 steps): 7.5 min on 16 vCPUs (AMD EPYC)"}], "hybrid functionals": [{"method": "B3LYP", "program": "dft", "values": {}, "volume_above_measured_percent": 1.6, "magnetic_order": "antiferromagnetic", "vCPU_hours": 11, "longest_run": "B3LYP relaxation (20 atoms, 24 k-points, spin-polarised, 7 steps): 11 min on 16 vCPUs (AMD EPYC)"}, {"method": "HSE06", "program": "dft", "values": {}, "volume_above_measured_percent": -1.3, "magnetic_order": "antiferromagnetic", "vCPU_hours": 7.9, "longest_run": "HSE06 relaxation (20 atoms, 24 k-points, spin-polarised, 5 steps): 5.8 min on 16 vCPUs (AMD EPYC)"}, {"method": "HSE06+D3", "program": "dft", "values": {"formation energy": -2.857}, "volume_above_measured_percent": -3.2, "magnetic_order": "antiferromagnetic", "vCPU_hours": 9.0, "longest_run": "HSE06+D3 relaxation (20 atoms, 24 k-points, spin-polarised, 5 steps): 7.6 min on 16 vCPUs (Intel Xeon)"}, {"method": "HSEsol", "program": "dft", "values": {}, "volume_above_measured_percent": -3.8, "magnetic_order": "antiferromagnetic", "vCPU_hours": 9.8, "longest_run": "HSEsol relaxation (20 atoms, 24 k-points, spin-polarised, 7 steps): 8.9 min on 16 vCPUs (AMD EPYC)"}, {"method": "PBE0", "program": "dft", "values": {}, "volume_above_measured_percent": -1.3, "magnetic_order": "antiferromagnetic", "vCPU_hours": 9.1, "longest_run": "PBE0 relaxation (20 atoms, 24 k-points, spin-polarised, 5 steps): 8.2 min on 16 vCPUs (AMD EPYC)"}, {"method": "r²SCAN0", "program": "dft", "values": {}, "volume_above_measured_percent": -2.5, "magnetic_order": "antiferromagnetic", "vCPU_hours": 9.6, "longest_run": "r²SCAN0 relaxation (20 atoms, 24 k-points, spin-polarised, 5 steps): 6.8 min on 16 vCPUs (AMD EPYC)"}, {"method": "r²SCANh", "program": "dft", "values": {}, "volume_above_measured_percent": -1.9, "magnetic_order": "antiferromagnetic", "vCPU_hours": 7.7, "longest_run": "r²SCANh relaxation (20 atoms, 24 k-points, spin-polarised, 5 steps): 4.0 min on 16 vCPUs (AMD EPYC)"}]}, "notes_on_the_results": {"notes_on_several_methods": [{"methods": ["r²SCAN", "r²SCAN+D4", "r²SCAN+rVV10", "r²SCAN+U"]}]}}